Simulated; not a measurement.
{"formula": "Y2Rh6SiB", "space_group": "Fm-3m", "property": "optical response and colour of a metal", "method": {"name": "r²SCAN", "program": "dft", "known_error": "In our tests on 21 metals, its reflectance near 633 nm missed the measured one by 4 percentage points in the median, but by 19 to 28 in copper, TiN and AuAl₂, and in an earlier test by 38 in VN."}, "notes": ["The spectrum is that of independent particles, without local fields or spin–orbit coupling. The free electrons' damping isn't calculated, but taken as 0.1 eV. The transitions between bands are smeared by 0.1 eV, and their lifetimes, which would smooth peaks and dips, are left out.", "A reflectance is a flat surface's at normal incidence, and the colour is that of its mirror reflection in daylight. They and ε are means over polarisations. The film is free-standing and has that mean ε, and the sunlight is AM1.5G. The sphere is far smaller than the wavelength, and a value for a range is a mean over photon energy.", "The lowest plasmon is taken as the first energy at which ε₁ rises through zero with an ε₂ under 2, or under 5 if that zero is sharp. The strongest peak of energy loss can lie far higher. Over 8 eV ε₁ often grazes zero, so the plasmon can be many eV wide, and another zero could have counted. Its energy hasn't been tested against measurement."], "structure": {"cell": {"a": 8.599}, "sites": [["Y", "8c", 0.25, 0.25, 0.25], ["Rh", "24e", 0.2615, 0, 0], ["Si", "4a", 0, 0, 0], ["B", "4b", 0.5, 0.5, 0.5]], "relaxed_in": "r²SCAN", "starting_structure": "a calculated one from the Alexandria database"}, "values": {"unscreened_plasma_energy_of_free_electrons_eV": 2.78, "lowest_plasmon_eV": 12.94, "interband_onset_eV": null, "reflectance_percent": {"450 nm": 54, "550 nm": 61, "633 nm": 57, "650 nm": 58}, "permittivity_at_633_nm": {"ε1": 4.1, "ε2": 28}, "interband_ε2": {"0.5 eV": 4.4, "0.75 eV": 3.5, "1 eV": 13, "1.25 eV": 25, "1.5 eV": 37, "2 eV": 28, "3 eV": 12, "5 eV": 6.6}, "colour_CIELAB": {"L*": 82, "a*": -5, "b*": 4, "C*": 7}, "sunlight_absorbed_by_an_opaque_piece_percent": 45, "daylight_through_a_10_nm_film_percent": 15, "absorption_of_a_small_sphere_in_water_um2_per_um3": {"400 to 700 nm": 14, "700 to 1350 nm": 2.4}, "mean_interband_ε2_from_800_to_2500_nm": 17}, "ground_state": {"method": "r²SCAN", "program": "dft", "energy_above_hull_meV_per_atom": 98, "magnetic_order": "none"}, "notes_on_the_results": {"notes": ["The mean ε₁ first rises through zero at 0.55 eV, but with an ε₂ of 8.3 that is too damped to count as a plasmon. The lowest zero that is sharp, or has little loss, is the plasmon at 12.94 eV.", "Up to 8 eV, the mean ε₂ of the transitions between bands has local peaks of 37 at 1.6 eV and 8.9 at 5.6 eV. It is already over 1 at 0.3 eV, the lowest energy that is looked at, so no onset is given. A clear window, in which it stays under 1 just above the plasmon, is looked for only where the plasmon lies under 5 eV.", "The absorption of a small sphere of it in water has no strong, clear peak between 0.5 and 5 eV, but rises to 67 μm² per μm³ by 5 eV. The sphere's plasmon needs ε₁ near −3.5 and a small ε₂."]}, "run_times": {"this_property": ["r²SCAN single point with independent-particle optics (10 atoms, 7×7×7 k-mesh, 155 bands, k·p interpolation between the k-points): 79 s on 4 vCPUs (Intel Xeon)."]}}